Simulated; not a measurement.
{"series": "Ions by the loss of Me-amd from Rh(Me-amd)(CO)ₙ, in the gas", "what_changes": "the number of CO ligands, n", "about": "These values are gathered from the members' own records, and the series may have further members that aren't given here. A pair of members is compared in the methods that have both. The methods disagree on it if two put it in opposite orders, each by more than any stated margin, and it's otherwise too close to tell if one is within that margin. Signs are counted likewise. A percentage is null where the mean size is within the margin. Agreement between methods doesn't show that they're right.", "quantities": [{"quantity": "the threshold at 0 K of dissociative attachment, with the electron on what is lost, in eV", "methods_and_checks": ["A threshold is the least energy that an electron has to bring for the parts at rest, with no barrier or resonance calculated, and a negative one means that the step gives out energy. Single points in PySCF, in a triple-zeta basis with diffuse functions (quadruple zeta for CCSD(T)), on ωB97X-D3(BJ) structures, with a shared spin–orbit shift and, unless the value is vertical, zero-point energy. A member may never have been made. Each ion has the lowest form that any start reached. Other isomers weren't searched for, and may lie lower. Thresholds of attachment aren't checked against measurements."], "members": [{"member": "e⁻ + Rh(Me-amd) → Rh + Me-amd⁻", "note": "The triplet of Rh(Me-amd) lies too close to its singlet to be sure of its spin. In the reference determinant of CCSD(T), Rh(Me-amd) is a mixture of spins (⟨S²⟩ is 0.49, against 0.00 for a pure singlet), which makes CCSD(T) and B2GP-PLYP-D3(BJ) less sure. Its own record has more doubts.", "ωB97M-V": 1.33, "PBE0-D3(BJ)": 1.17, "r²SCAN-D4": 1.25, "B2GP-PLYP-D3(BJ)": 1.2, "CCSD(T)": 1.28}, {"member": "e⁻ + Rh(Me-amd)(CO) → Rh(CO) + Me-amd⁻", "ωB97M-V": 1.34, "PBE0-D3(BJ)": 1.53, "r²SCAN-D4": 1.68, "B2GP-PLYP-D3(BJ)": 1.6}, {"member": "e⁻ + Rh(Me-amd)(CO)2 → Rh(CO)2 + Me-amd⁻", "ωB97M-V": 2.11, "PBE0-D3(BJ)": 2.17, "r²SCAN-D4": 2.25, "B2GP-PLYP-D3(BJ)": 2.37}], "agreement": {"margin": 0.05, "all methods": {"on_each_member's_sign": {"agree": 3, "disagree": 0}, "on_each_pair's_order": {"agree": 2, "disagree": 0, "too_close_to_tell": 1}}, "PBE0-D3(BJ) against ωB97M-V": {"on_each_member's_sign": {"agree": 3, "disagree": 0}, "on_each_pair's_order": {"agree": 2, "disagree": 0, "too_close_to_tell": 1}, "mean_difference": 0.03, "mean_absolute_difference_as_percent_of_the_mean_size": 8.6, "mean_absolute_difference_in_changes_between_members_as_percent_of_their_mean_size": 44.9}, "r²SCAN-D4 against ωB97M-V": {"on_each_member's_sign": {"agree": 3, "disagree": 0}, "on_each_pair's_order": {"agree": 2, "disagree": 0, "too_close_to_tell": 1}, "mean_difference": 0.133, "mean_absolute_difference_as_percent_of_the_mean_size": 11.7, "mean_absolute_difference_in_changes_between_members_as_percent_of_their_mean_size": 53.8}, "B2GP-PLYP-D3(BJ) against ωB97M-V": {"on_each_member's_sign": {"agree": 3, "disagree": 0}, "on_each_pair's_order": {"agree": 2, "disagree": 0, "too_close_to_tell": 1}, "mean_difference": 0.13, "mean_absolute_difference_as_percent_of_the_mean_size": 13.6, "mean_absolute_difference_in_changes_between_members_as_percent_of_their_mean_size": 50.0}}}, {"quantity": "the threshold at 0 K of dissociative ionisation, in eV", "methods_and_checks": ["A threshold is the least energy that an electron has to bring for the parts at rest, with no barrier or resonance calculated, and a negative one means that the step gives out energy. Single points in PySCF, in a triple-zeta basis with diffuse functions (quadruple zeta for CCSD(T)), on ωB97X-D3(BJ) structures, with a shared spin–orbit shift and, unless the value is vertical, zero-point energy. A member may never have been made. Each ion has the lowest form that any start reached. Other isomers weren't searched for, and may lie lower. The check that follows covers only the members that are marked as within it. On 16 measured thresholds of dissociative ionisation (of halomethanes, three hydrides and three carbonyls), ωB97M-V is off by a mean of 0.25 eV (2.1%), which passes the limit of 3% that was set beforehand, as do its trends."], "members": [{"member": "e⁻ + Rh(Me-amd) → Rh⁺ + Me-amd + 2 e⁻", "note": "ωB97M-V is 0.35 eV from CCSD(T) for this value, so the main value is unsure. CCSD(T) is unsure, since its triples move it by 0.64 eV for this value. Its own record has more doubts.", "ωB97M-V": 10.12, "PBE0-D3(BJ)": 10.27, "r²SCAN-D4": 10.52, "B2GP-PLYP-D3(BJ)": 10.38, "CCSD(T)": 10.47}, {"member": "e⁻ + Rh(Me-amd)(CO) → Rh(CO)⁺ + Me-amd + 2 e⁻", "ωB97M-V": 10.7, "PBE0-D3(BJ)": 10.89, "r²SCAN-D4": 11.2, "B2GP-PLYP-D3(BJ)": 11.34}, {"member": "e⁻ + Rh(Me-amd)(CO)2 → Rh(CO)2⁺ + Me-amd + 2 e⁻", "note": "The methods disagree on the spin of Rh(CO)2⁺: the triplet is lower in ωB97M-V, by up to 0.08 eV. The relaxed Rh(CO)2⁺ is taken as the singlet in every method.", "ωB97M-V": 11.45, "PBE0-D3(BJ)": 11.59, "r²SCAN-D4": 11.82, "B2GP-PLYP-D3(BJ)": 12.12}], "agreement": {"margin": 0.05, "all methods": {"on_each_member's_sign": {"agree": 3, "disagree": 0}, "on_each_pair's_order": {"agree": 3, "disagree": 0}}, "PBE0-D3(BJ) against ωB97M-V": {"on_each_member's_sign": {"agree": 3, "disagree": 0}, "on_each_pair's_order": {"agree": 3, "disagree": 0}, "mean_difference": 0.16, "mean_absolute_difference_as_percent_of_the_mean_size": 1.5, "mean_absolute_difference_in_changes_between_members_as_percent_of_their_mean_size": 3.8}, "r²SCAN-D4 against ωB97M-V": {"on_each_member's_sign": {"agree": 3, "disagree": 0}, "on_each_pair's_order": {"agree": 3, "disagree": 0}, "mean_difference": 0.423, "mean_absolute_difference_as_percent_of_the_mean_size": 3.9, "mean_absolute_difference_in_changes_between_members_as_percent_of_their_mean_size": 9.8}, "B2GP-PLYP-D3(BJ) against ωB97M-V": {"on_each_member's_sign": {"agree": 3, "disagree": 0}, "on_each_pair's_order": {"agree": 3, "disagree": 0}, "mean_difference": 0.523, "mean_absolute_difference_as_percent_of_the_mean_size": 4.9, "mean_absolute_difference_in_changes_between_members_as_percent_of_their_mean_size": 30.8}}}, {"quantity": "the threshold at 0 K of dissociative attachment, with the electron on what remains, in eV", "methods_and_checks": ["A threshold is the least energy that an electron has to bring for the parts at rest, with no barrier or resonance calculated, and a negative one means that the step gives out energy. Single points in PySCF, in a triple-zeta basis with diffuse functions (quadruple zeta for CCSD(T)), on ωB97X-D3(BJ) structures, with a shared spin–orbit shift and, unless the value is vertical, zero-point energy. A member may never have been made. Each ion has the lowest form that any start reached. Other isomers weren't searched for, and may lie lower. Thresholds of attachment aren't checked against measurements."], "members": [{"member": "e⁻ + Rh(Me-amd) → Rh⁻ + Me-amd", "note": "The triplet of Rh(Me-amd) lies too close to its singlet to be sure of its spin. In the reference determinant of CCSD(T), Rh(Me-amd) is a mixture of spins (⟨S²⟩ is 0.49, against 0.00 for a pure singlet), which makes CCSD(T) and B2GP-PLYP-D3(BJ) less sure. Its own record has more doubts.", "ωB97M-V": 2.01, "PBE0-D3(BJ)": 1.83, "r²SCAN-D4": 1.8, "B2GP-PLYP-D3(BJ)": 2.01, "CCSD(T)": 1.9}, {"member": "e⁻ + Rh(Me-amd)(CO) → Rh(CO)⁻ + Me-amd", "ωB97M-V": 2.17, "PBE0-D3(BJ)": 1.93, "r²SCAN-D4": 1.84, "B2GP-PLYP-D3(BJ)": 1.79}, {"member": "e⁻ + Rh(Me-amd)(CO)2 → Rh(CO)2⁻ + Me-amd", "ωB97M-V": 1.98, "PBE0-D3(BJ)": 1.72, "r²SCAN-D4": 1.59, "B2GP-PLYP-D3(BJ)": 1.61}], "agreement": {"margin": 0.05, "all methods": {"on_each_member's_sign": {"agree": 3, "disagree": 0}, "on_each_pair's_order": {"agree": 1, "disagree": 1, "too_close_to_tell": 1}}, "PBE0-D3(BJ) against ωB97M-V": {"on_each_member's_sign": {"agree": 3, "disagree": 0}, "on_each_pair's_order": {"agree": 2, "disagree": 0, "too_close_to_tell": 1}, "mean_difference": -0.227, "mean_absolute_difference_as_percent_of_the_mean_size": 11.0, "mean_absolute_difference_in_changes_between_members_as_percent_of_their_mean_size": 42.1}, "r²SCAN-D4 against ωB97M-V": {"on_each_member's_sign": {"agree": 3, "disagree": 0}, "on_each_pair's_order": {"agree": 1, "disagree": 0, "too_close_to_tell": 2}, "mean_difference": -0.31, "mean_absolute_difference_as_percent_of_the_mean_size": 15.1, "mean_absolute_difference_in_changes_between_members_as_percent_of_their_mean_size": 94.7}, "B2GP-PLYP-D3(BJ) against ωB97M-V": {"on_each_member's_sign": {"agree": 3, "disagree": 0}, "on_each_pair's_order": {"agree": 1, "disagree": 1, "too_close_to_tell": 1}, "mean_difference": -0.25, "mean_absolute_difference_as_percent_of_the_mean_size": 12.2, "mean_absolute_difference_in_changes_between_members_as_percent_of_their_mean_size": 200.0}}}]}